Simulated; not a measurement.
{"formula": "Ca3Cu2Sn2P4", "space_group": "P-3m1", "property": "orbital make-up of the electronic states", "method": {"name": "r²SCAN+rVV10, with Löwdin's projections of the states", "program": "our DFT code", "known_error": "In our tests on 61 crystals, our DFT code and VASP agreed within 0.05 eV on a centre and 1 point on a share nine times in ten, but another choice of orbitals often changes a share by 10 to 60% of itself, and typically moves a centre by 0.1 eV, or by 0.3 for an early metal's d and 0.7 for a metal's p."}, "notes": ["Our DFT code projects the states on free atoms' orbitals, made orthogonal by Löwdin's method, and our own script averages over energy, so counts and shares are approximate.", "A shell's centre is the mean energy of the middle 80% of its filled states, over all its element's atoms, and its marks are the means around their 10% and 90% points. Its count includes its share of the bonds, so a formally empty shell has one too.", "Energies are from the Fermi level, and states are counted down to −12 eV, or −17 for Sn 5s, Sn 5p and P 3p. A shell may have gaps between its marks, so its centre is a mean and needn't be a level. Weight in a distant band can pull a mark far out, and the centre too.", "Densities of states are of both spins, and are converged to about 5%, except beside narrow peaks and in dips. Those at the Fermi level are averaged over about 0.1 eV, so beside a steep edge they take in its tail.", "The rest of the states lies in shells that aren't named, such as most elements' outer s, or in no orbital, as between the atoms. Most metals' empty p shells aren't projected on, so their neighbours' counts and shares take in part of that weight.", "The empty d shell of Ca is projected on for the shares, and not for the counts.", "The d shell of Ca is wide enough to take in part of the neighbours' states, so its weight at the Fermi level can be too high.", "These states are calculated without spin–orbit coupling, which would split Sn 5p."], "caution": "The crystal's structure or ground state is in some doubt; see the notes after the results.", "values": {"filled_shells": {"Cu 3d": {"electrons_per_atom": 9.8, "centre_eV": -3.76, "lower_mark_eV": -4.8, "upper_mark_eV": -2.4}, "Sn 5s": {"electrons_per_atom": 1.7, "centre_eV": -6.93, "lower_mark_eV": -11.4, "upper_mark_eV": -2.0}, "Sn 5p": {"electrons_per_atom": 2.1, "centre_eV": null, "lower_mark_eV": null, "upper_mark_eV": -2.1}, "P 3p": {"electrons_per_atom": 4.4, "centre_eV": -3.64, "lower_mark_eV": -6.3, "upper_mark_eV": -1.7}}, "states_at_the_fermi_level_per_eV_per_atom": 0.044, "mean_states_per_eV_per_atom_in_ranges_from_the_fermi_level": {"−1.5 to 0 eV": 0.12, "−0.3 to 0 eV": 0.027, "0 to 0.3 eV": 0.12, "0 to 1.5 eV": 0.39}, "shares_at_the_fermi_level_percent": {"P 3p": 30, "Sn 5p": 22, "Ca 3d": 16, "Cu 3d": 8, "Sn 5s": 3, "the rest": 20}, "states_at_the_fermi_level_per_eV_per_atom_of_its_element": {"Ca 3d": 0.027, "Cu 3d": 0.02, "Sn 5s": 0.008, "Sn 5p": 0.054, "P 3p": 0.036}}, "structure": {"cell": {"a": 3.982, "c": 17.304}, "sites": [["Ca", "1a", 0, 0, 0], ["Ca", "2c", 0, 0, 0.227], ["Cu", "2d", "1/3", "2/3", 0.1144], ["Sn", "2d", "1/3", "2/3", 0.5882], ["P", "2d", "1/3", "2/3", 0.3312], ["P", "2d", "1/3", "2/3", 0.8865]], "relaxed_in": "r²SCAN+rVV10", "starting_structure": "a calculated one, made by putting other elements into a structure from the Materials Project or the Crystallography Open Database and relaxing it with the learned potential PET-OMat"}, "ground_state": {"method": "r²SCAN+rVV10", "program": "our DFT code", "energy_above_hull_meV_per_atom": 10, "magnetic_order": "none"}, "notes_on_the_results": {"notes": ["Part of Sn 5p lies far down, among the s bands, which pull its lower mark down to −10.8 eV, and can pull its centre too, which comes out at −4.37 eV, so neither is given as a value.", "Within 1.5 eV of the Fermi level the density of states, per eV and atom and averaged over about 0.1 eV, is highest (0.58) at +1.00 eV. Within 1.5 eV of the Fermi level it is lowest (0.024) at −0.10 eV.", "The remaining notes are on the crystal's structure and ground state.", "The ground state's bands, in r²SCAN+rVV10, touch or overlap only slightly, and that functional can close a real gap."]}, "run_times": {"this_property": ["Our DFT code, r²SCAN+rVV10 single point with density of states, 2 runs (11 atoms, 300 k-points, 1,444-point k-mesh for the density of states): 23 to 24 s each on 16 vCPUs (AMD EPYC).", "Of these, the runs added for the analysis of the shells (methods run: r²SCAN+rVV10) used 6.1 vCPU-minutes.", "Of these, the runs added for the analysis of the Fermi level (methods run: r²SCAN+rVV10) used 6.4 vCPU-minutes.", "A calculation may also rest on runs that weren't added for it."]}}